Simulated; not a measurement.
{"formula": "VCrRh6", "space_group": "P-6m2", "property": "relaxed structure and formation energy", "method": {"name": "r²SCAN", "program": "dft", "known_error": "On magnetic metals in our tests, it missed measured formation enthalpies by 0.08 eV per atom and volumes by 2% on average. Its competing phases and elements may have used any of our builds. Put on one zero, their energies agreed within 0.13 meV per atom in nine of ten, but about one magnetic run in fifty ended in another state."}, "notes": ["A learned potential took the relaxation's first steps, and DFT finished it. No distortion of lower symmetry was looked for, except any that an order of spins or orbitals brings, so the crystal may be unstable against one.", "The hull is built from a list of measured and predicted phases of these elements, in the same method. Most of those were relaxed by a learned potential and then loosely by DFT, which in a few left the potential's cell as it was.", "In our tests the cohesive energies of 22 transition metals missed by 0.4 eV per atom on average, and a compound carries its elements' errors in proportion.", "The states at the Fermi level are averaged over about 0.1 eV.", "A label such as Rh1 counts that element's sites, in the structure's order.", "The formation energy is relative to bcc V, antiferromagnetic bcc Cr and fcc Rh.", "Our list of phases has no other structure of this formula, so none was compared.", "r²SCAN puts the magnetic metals Cr, Fe and Co too low in energy beside many of their compounds, so one that has been made can seem unstable, most of all where that element is among its competing phases. In our tests, the formation energies of CoSb, Co₂P, Zr₂Co, HfCo₂, FeGe, FeSi and Cr₃Si lay about 0.1 to 0.2 eV per atom above measured ones, but those of Pt's alloys with Cr or Fe (CrPt₃, FePt, FePt₃ and Fe₃Pt) lay about as far below.", "r²SCAN can give a metal moments that are too large, or that the real one lacks, and can choose the wrong order."], "structure": {"cell": {"a": 5.387, "c": 4.28}, "sites": [["V", "1a", 0, 0, 0], ["Cr", "1d", "1/3", "2/3", 0.5], ["Rh", "3j", 0.4981, 0.5019, 0], ["Rh", "3k", 0.8338, 0.1662, 0.5]], "relaxed_in": "r²SCAN", "before_relaxation": {"source": "a calculated one from the Open Quantum Materials Database", "space_group": "P-6m2", "cell": {"a": 5.401, "c": 4.289}, "sites": [["V", "1a", 0, 0, 0], ["Cr", "1d", "1/3", "2/3", 0.5], ["Rh", "3j", 0.497, 0.503, 0], ["Rh", "3k", 0.8342, 0.1658, 0.5]]}}, "values": {"formation_energy_eV_per_atom": -0.277, "energy_above_hull_meV_per_atom": 12, "cohesive_energy_eV_per_atom": 5.38, "band_gap_eV": 0.0, "states_at_fermi_level_per_eV_per_atom": 0.78, "unenhanced_sommerfeld_coefficient_mJ_per_K2_per_mol_of_atoms": 1.84, "density_g_per_cm3": 11.12, "volume_Å3_per_atom": 13.44, "magnetic_order": "antiferromagnetic", "kind_of_order_is_decided_in_this_method": true, "net_moment_μB_per_formula_unit": 0.0, "dimensions_of_bonding": 3, "is_polar": false, "nearest_neighbours_Å": {"Cr–Rh": 2.63, "V–Rh": 2.64}, "neighbours": {"V": "12 Rh (6 at 2.64 and 6 at 2.69 Å) [anticuboctahedron]", "Cr": "12 Rh (6 at 2.63 and 6 at 2.69 Å) [anticuboctahedron]", "Rh1": "2 Cr at 2.63 Å, 8 Rh (4 at 2.65, 2 at 2.66 and 2 at 2.72 Å) and 2 V at 2.69 Å [anticuboctahedron]", "Rh2": "2 V at 2.64 Å, 8 Rh (4 at 2.65, 2 at 2.69 and 2 at 2.70 Å) and 2 Cr at 2.69 Å [anticuboctahedron]"}, "shortest_distances_of_other_pairs_Å": {"V–Cr": 3.78}, "lowest_mixture_of_other_formulas": [{"formula": "CrRh3", "space_group": "Pm-3m", "share_of_atoms": 0.5, "formation_energy_eV_per_atom": -0.155, "structure_is_from": "the Materials Project"}, {"formula": "VRh3", "space_group": "P6_3/mmc", "share_of_atoms": 0.5, "formation_energy_eV_per_atom": -0.424, "structure_is_from": "the Materials Project"}], "energy_above_that_mixture_meV_per_atom": 12}, "notes_on_the_results": {"notes": ["The VRh₃ in the mixture lies 9 meV per atom below a measured form, which is in space group Pm-3m (COD 1523066)."]}, "run_times": {"relaxation_and_ground_state": ["The learned potential PET-OMat, first guess at the structure, which DFT may not use (8 atoms): 12 s on 4 vCPUs (Intel Xeon).", "r²SCAN single point, 6 runs (8 atoms): from 7 s (576 k-points, light settings) to 27 s (972 k-points, spin-polarised) on 4 vCPUs (AMD EPYC), summing to 96 s.", "r²SCAN single point, 4 runs (16 atoms, spin-polarised): from 13 s (320 k-points, light settings) to 34 s (288 k-points, light settings) on 16 vCPUs (AMD EPYC), summing to 92 s.", "r²SCAN relaxation, 3 runs (spin-polarised): from 13 s (8 atoms, 441 k-points, 5 steps) to 18 s (16 atoms, 245 k-points, 5 steps) on 16 vCPUs (AMD EPYC), summing to 46 s.", "r²SCAN single point with band energies (16 atoms, 486 k-points, bands at 95 k-points, spin-polarised): 45 s on 16 vCPUs (AMD EPYC).", "Together these used 56 vCPU-minutes."]}}